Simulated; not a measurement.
{"formula": "ZrBr", "space_group": "R-3m", "property": "orbital make-up of the electronic states", "method": {"name": "r²SCAN+rVV10, with Löwdin's projections of the states", "program": "our DFT code", "known_error": "In our tests on 61 crystals, our DFT code and VASP agreed within 0.05 eV on a centre and 1 point on a share nine times in ten, but another choice of orbitals often changes a share by 10 to 60% of itself, and typically moves a centre by 0.1 eV, or by 0.3 for an early metal's d and 0.7 for a metal's p."}, "notes": ["Our DFT code projects the states on free atoms' orbitals, made orthogonal by Löwdin's method, and our own script averages over energy, so counts and shares are approximate.", "A shell's centre is the mean energy of the middle 80% of its filled states, over all its element's atoms, and its marks are the means around their 10% and 90% points. Its count includes its share of the bonds, so a formally empty shell has one too.", "Energies are from the Fermi level, and states are counted down to −17 eV. A shell may have gaps between its marks, so its centre is a mean and needn't be a level. Weight in a distant band can pull a mark far out, and the centre too.", "Densities of states are of both spins, and are converged to about 5%, except beside narrow peaks and in dips. Those at the Fermi level are averaged over about 0.1 eV, so beside a steep edge they take in its tail.", "The rest of the states lies in shells that aren't named, such as most elements' outer s, or in no orbital, as between the atoms. Most metals' empty p shells aren't projected on, so their neighbours' counts and shares take in part of that weight.", "These states are calculated without spin–orbit coupling, which would split Br 4p."], "caution": "The crystal's structure or ground state is in some doubt; see the notes after the results.", "values": {"filled_shells": {"Zr 4d": {"electrons_per_atom": 2.9, "centre_eV": -2.41, "lower_mark_eV": -5.9, "upper_mark_eV": -1.2}, "Br 4p": {"electrons_per_atom": 5.3, "centre_eV": -5.75, "lower_mark_eV": -7.1, "upper_mark_eV": -4.1}}, "states_at_the_fermi_level_per_eV_per_atom": null, "mean_states_per_eV_per_atom_in_ranges_from_the_fermi_level": {"−1.5 to 0 eV": 0.3, "−0.3 to 0 eV": 0.058, "0 to 0.3 eV": 0.64, "0 to 1.5 eV": 0.97}, "shares_at_the_fermi_level_percent": {"Zr 4d": 95, "Br 4p": 2, "the rest": 3}, "states_at_the_fermi_level_per_eV_per_atom_of_its_element": null}, "structure": {"cell": {"a": 3.516, "c": 28.12}, "sites": [["Zr", "6c", 0, 0, 0.2082], ["Br", "6c", 0, 0, 0.3915]], "relaxed_in": "r²SCAN+rVV10", "starting_structure": "a measured one from the Crystallography Open Database"}, "ground_state": {"method": "r²SCAN+rVV10", "program": "our DFT code", "energy_above_hull_meV_per_atom": 0, "magnetic_order": "none"}, "notes_on_the_results": {"notes": ["No value is given for the states at the Fermi level, since the states vary too steeply with energy there for an average to describe them.", "Within 1.5 eV of the Fermi level the density of states, per eV and atom and averaged over about 0.1 eV, is highest (2.14) at +0.65 eV. It stays above half of that from +0.48 to +0.88 eV. Within 1.5 eV of the Fermi level it is lowest (0.065) at −0.20 eV.", "The remaining notes are on the crystal's structure and ground state.", "The ground state's bands, in r²SCAN+rVV10, touch or overlap only slightly, and that functional can close a real gap."]}, "run_times": {"this_property": ["Our DFT code, r²SCAN+rVV10 single point with density of states (4 atoms, 12×12×12 k-mesh, 22×22×22 k-mesh for the density of states): 15 s on 16 vCPUs (AMD EPYC)."]}}